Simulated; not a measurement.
{"formula": "Ca3PuN4", "space_group": "C2/m", "property": "magnetic ground state among collinear orders", "method": {"name": "r²SCAN", "program": "our DFT code", "known_error": "On compounds of Ce, Yb and the actinides in our tests, it told rightly whether a magnet has a net moment or is an antiferromagnet in 29 of 41, and gave moments to 30 of 43 that have no magnetic order."}, "notes": ["The moments are spins alone, and a site's is that within a sphere whose radius is about 0.4 of its atom's shortest bond.", "A label such as Pu1 counts that element's sites, in the structure's order.", "The values with spin–orbit coupling rest on a further run, with no atom moved and the spins started along c. All the others leave it out. A small change in an actinide's spin doesn't show that the coupling matters little.", "A partly filled 5f shell has several states in r²SCAN, and a calculation can end in one that is up to 0.1 eV per atom above the lowest, with another gap and another ranking of the magnetic orders. An order of the 5f electrons can distort a crystal far more here than it really does: in our tests it strained a cubic one by 3.5%.", "The moments on plutonium are the spins alone, without the orbital moment, which opposes the spin and is usually as large or larger. The real moments on plutonium, and their order, may be quite different, or they may vanish.", "r²SCAN puts the filled 5f levels of plutonium too high and the empty ones too low, so the real gap may be much wider than r²SCAN's.", "With spin–orbit coupling a gap in r²SCAN is usually too narrow, so it needn't be nearer the real one than the gap without."], "caution": "Some of these results are doubtful; see the notes after them.", "values": {"magnetic_order": "ferrimagnetic", "kind_of_order_is_decided_in_this_method": true, "net_moment_μB_per_formula_unit": 1.0, "magnetisation_T": 0.1, "site_moments_μB": {"Pu1": 2.74, "Pu2": -1.23, "N2": 0.1, "N1": -0.09, "N3": 0.09, "N5": -0.16, "N4": 0.07}, "with_spin_orbit": {"sizes_of_spin_moments_μB": {"Pu": {"from": 1.15, "to": 2.53}, "N": 0.09}, "net_spin_moment_μB_per_formula_unit": 0.91}, "without_it_on_the_same_k_points": {"sizes_of_spin_moments_μB": {"Pu": {"from": 1.23, "to": 2.74}, "N": 0.1}, "net_spin_moment_μB_per_formula_unit": 1.0}, "list_of_orders_from_another_structure_or_filling": [{"order": "the ground state's order (spins opposed in half of the Pu–Pu pairs at 4.87 Å and half at 5.98 Å)", "energy_meV_per_magnetic_atom": -132}, {"order": "parallel spins", "energy_meV_per_magnetic_atom": 0}, {"order": "spins opposed in all of the Pu–Pu pairs at 4.87 Å and half at 5.98 Å", "energy_meV_per_magnetic_atom": 1.3}, {"order": "spins opposed in none of the Pu–Pu pairs at 4.87 Å and all at 5.98 Å", "energy_meV_per_magnetic_atom": 3.4}]}, "structure": {"cell": {"a": 10.912, "b": 4.904, "c": 9.748, "beta": 116.52}, "sites": [["Ca", "4i", 0.2505, 0, 0.3778], ["Ca", "4i", 0.2517, 0, 0.8734], ["Ca", "4i", 0.4947, 0, 0.2482], ["Pu", "2a", 0, 0, 0], ["Pu", "2c", 0, 0, 0.5], ["N", "2b", 0, 0.5, 0], ["N", "2d", 0, 0.5, 0.5], ["N", "4i", 0, 0, 0.2789], ["N", "4i", 0.2013, 0, 0.6003], ["N", "4i", 0.2033, 0, 0.1021]], "relaxed_in": "r²SCAN", "starting_structure": "a calculated one, made by putting other elements into a structure from the Materials Project or the Crystallography Open Database and relaxing it with the learned potential PET-OMat"}, "ground_state": {"method": "r²SCAN", "program": "our DFT code", "energy_above_hull_meV_per_atom": 0}, "repeats": [{"of": "relaxation and ground state", "report": ["VASP relaxed Ca₃PuN₄ again in r²SCAN, from our DFT code's structure but with its own starting spins, with VASP's own PAW files and energies of the elements. Our DFT code's values are in brackets.", "It has space group C2/m, with a = 10.920 Å (10.912 Å), b = 4.890 Å (4.904 Å), c = 9.739 Å (9.748 Å), β = 116.48° (116.52°), and no atom shifted by more than 0.006 Å within the cell.", "Formation energy: −1.289 eV per atom (−1.270).", "Volume: 14.55 Å³ per atom (14.58).", "Gap: 0.63 eV (0.28).", "Net moment: 0.00 μB per formula unit (1.00).", "Largest site moment: 2.73 μB (2.74).", "Magnetism: antiferromagnetic, with no net moment. Spins are opposed in all of the Pu1–Pu2 pairs at 4.87 Å and in all of the Pu1–Pu1 pairs at 4.89 Å. The spins form alternating (1 1 −2) layers, 3.5 Å apart. The pairs that N bridges at over 140° are Pu–N–Pu at 4.89 Å (180°), all opposed. The moments within atomic spheres, whose radii are about 0.4 of each atom's shortest bond and so grow with it, are Pu1 ±2.73, Pu2 ±1.30, N3 ±0.09, N5 ±0.17, N4 ±0.08 μB.", "This is the lowest state found from 12 collinear starts. On the structure relaxed from parallel spins, rougher runs with fewer k-points give the states these energies in meV per Pu, by the share of pairs that are opposed: this order (all of Pu1–Pu2 at 4.87 Å, all of Pu1–Pu1 at 4.89 Å, all of Pu2–Pu2 at 4.89 Å and half at 5.98 Å), −12.3; half of Pu1–Pu2 at 4.87 Å, all of Pu1–Pu1 at 4.89 Å, all of Pu2–Pu2 at 4.89 Å and half at 5.98 Å, −11.7; none of Pu1–Pu2 at 4.87 Å, all of Pu1–Pu1 at 4.89 Å, all of Pu2–Pu2 at 4.89 Å and half at 5.98 Å, −10.7; parallel, 0. With each relaxed and with the full k-points, this state lies 12.3 meV per Pu below parallel spins. The list leaves out further states, from −3.3 up."], "run_times": {"this_calculation": ["VASP, r²SCAN single point, 8 runs (16 atoms, light settings): from 5.2 min (50 k-points) to 17 min (48 k-points, spin-polarised) on 4 vCPUs, summing to 62 min.", "VASP, r²SCAN single point, 12 runs (spin-polarised): from 8.1 min (32 atoms, 25 k-points, light settings) to 39 min (64 atoms, 12 k-points, light settings) on 16 vCPUs, summing to 3.2 h.", "The learned potential PET-OMat, finite-difference Hessian to precondition DFT's relaxation, 2 runs: 7 s (16 atoms) and 11 s (32 atoms) on 4 vCPUs.", "VASP, r²SCAN relaxation (16 atoms, 60 k-points, spin-polarised, 3 steps): 16 min on 16 vCPUs (AMD EPYC).", "VASP, r²SCAN relaxation (32 atoms, 24 k-points, spin-polarised, 3 steps): 31 min on 32 vCPUs (AMD EPYC).", "VASP, r²SCAN single point with band energies (32 atoms, 48 k-points, bands at 251 k-points, spin-polarised): 65 min on 32 vCPUs (Intel Xeon).", "Together these used 111 vCPU-hours."]}}], "notes_on_the_results": {"notes": ["By their coarse meshes of k-points, the list's energies can be several meV off.", "The crystal's relaxation began in space group I4/mmm with 8 atoms in the primitive cell, and didn't keep that symmetry.", "Spins are opposed in all of the Pu1–Pu2 pairs at 4.87 Å and in none of the Pu1–Pu1 pairs at 4.90 Å. The pairs that N bridges at over 140° are Pu–N–Pu at 4.90 Å (180°), all parallel.", "This is the lowest state found from seven collinear starts. The list's distances and energies, per Pu, are from rougher runs with fewer k-points, on the structure to which parallel spins first relaxed. With the two compared states relaxed and with the full k-points, this state lies 13.7 meV per Pu below parallel spins. The list leaves out the state without moments, which lies at +666.", "The starting structure's symmetry leaves electrons in a partly filled degenerate level, which this order's lower symmetry splits. Parallel spins weren't found with the same distortion, so the small difference between the two may hold more than a coupling of the spins.", "Spin–orbit coupling, which the search of orders leaves out, splits an f shell's levels by itself, so the real crystal may gain nothing by distorting.", "The list is from before parallel spins gained 152 meV per Pu, so its differences hold much of that gain, and aren't couplings of the spins."]}}